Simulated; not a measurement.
{"series": "Ions by the loss of F from GeMe₃₋ₙFₙ, in the gas", "what_changes": "the number of Me ligands that F replaces, n", "about": "These values are gathered from the members' own records, and the series may have further members that aren't given here. A pair of members is compared in the methods that have both. The methods disagree on it if two put it in opposite orders, each by more than any stated margin, and it's otherwise too close to tell if one is within that margin. Signs are counted likewise. A percentage is null where the mean size is within the margin. Agreement between methods doesn't show that they're right.", "quantities": [{"quantity": "the threshold at 0 K of dissociative attachment, with the electron on what is lost, in eV", "methods_and_checks": ["A threshold is the least energy that an electron has to bring for the parts at rest, with no barrier or resonance calculated, and a negative one means that the step gives out energy. Single points in PySCF, in a triple-zeta basis with diffuse functions (quadruple zeta for CCSD(T)), on ωB97X-D3(BJ) structures, with a shared spin–orbit shift and, unless the value is vertical, zero-point energy. A member may never have been made. Each ion has the lowest form that any start reached. Other isomers weren't searched for, and may lie lower. Thresholds of attachment aren't checked against measurements."], "members": [{"member": "e⁻ + GeMe2F → GeMe2 + F⁻", "note": "GeMe2 keeps 1 imaginary mode, of up to 65i cm⁻¹, which pushing the atoms that way didn't remove.", "ωB97M-V": 0.97, "PBE0-D3(BJ)": 1.13, "r²SCAN-D4": 1.27, "B2GP-PLYP-D3(BJ)": 1.02, "CCSD(T)": 1.01}, {"member": "e⁻ + GeMeF2 → GeMeF + F⁻", "ωB97M-V": 0.46, "PBE0-D3(BJ)": 0.63, "r²SCAN-D4": 0.78, "B2GP-PLYP-D3(BJ)": 0.52, "CCSD(T)": 0.52}, {"member": "e⁻ + GeF3 → GeF2 + F⁻", "ωB97M-V": -0.57, "PBE0-D3(BJ)": -0.37, "r²SCAN-D4": -0.23, "B2GP-PLYP-D3(BJ)": -0.5, "CCSD(T)": -0.48}], "agreement": {"margin": 0.05, "all methods": {"on_each_member's_sign": {"agree": 3, "disagree": 0}, "on_each_pair's_order": {"agree": 3, "disagree": 0}}, "PBE0-D3(BJ) against ωB97M-V": {"on_each_member's_sign": {"agree": 3, "disagree": 0}, "on_each_pair's_order": {"agree": 3, "disagree": 0}, "mean_difference": 0.177, "mean_absolute_difference_as_percent_of_the_mean_size": 26.5, "mean_absolute_difference_in_changes_between_members_as_percent_of_their_mean_size": 2.6}, "r²SCAN-D4 against ωB97M-V": {"on_each_member's_sign": {"agree": 3, "disagree": 0}, "on_each_pair's_order": {"agree": 3, "disagree": 0}, "mean_difference": 0.32, "mean_absolute_difference_as_percent_of_the_mean_size": 48.0, "mean_absolute_difference_in_changes_between_members_as_percent_of_their_mean_size": 2.6}, "B2GP-PLYP-D3(BJ) against ωB97M-V": {"on_each_member's_sign": {"agree": 3, "disagree": 0}, "on_each_pair's_order": {"agree": 3, "disagree": 0}, "mean_difference": 0.06, "mean_absolute_difference_as_percent_of_the_mean_size": 9.0, "mean_absolute_difference_in_changes_between_members_as_percent_of_their_mean_size": 1.3}, "CCSD(T) against ωB97M-V": {"on_each_member's_sign": {"agree": 3, "disagree": 0}, "on_each_pair's_order": {"agree": 3, "disagree": 0}, "mean_difference": 0.0633, "mean_absolute_difference_as_percent_of_the_mean_size": 9.5, "mean_absolute_difference_in_changes_between_members_as_percent_of_their_mean_size": 3.2}}}, {"quantity": "the threshold at 0 K of dissociative ionisation, in eV", "methods_and_checks": ["A threshold is the least energy that an electron has to bring for the parts at rest, with no barrier or resonance calculated, and a negative one means that the step gives out energy. Single points in PySCF, in a triple-zeta basis with diffuse functions (quadruple zeta for CCSD(T)), on ωB97X-D3(BJ) structures, with a shared spin–orbit shift and, unless the value is vertical, zero-point energy. A member may never have been made. Each ion has the lowest form that any start reached. Other isomers weren't searched for, and may lie lower. The check that follows covers only the members that are marked as within it. On 16 measured thresholds of dissociative ionisation (of halomethanes, three hydrides and three carbonyls), ωB97M-V is off by a mean of 0.25 eV (2.1%), which passes the limit of 3% that was set beforehand, as do its trends."], "members": [{"member": "e⁻ + GeMe2F → GeMe2⁺ + F + 2 e⁻", "ωB97M-V": 12.14, "PBE0-D3(BJ)": 12.08, "r²SCAN-D4": 12.28, "B2GP-PLYP-D3(BJ)": 12.18, "CCSD(T)": 12.31}, {"member": "e⁻ + GeMeF2 → GeMeF⁺ + F + 2 e⁻", "ωB97M-V": 12.82, "PBE0-D3(BJ)": 12.78, "r²SCAN-D4": 12.94, "B2GP-PLYP-D3(BJ)": 12.86, "CCSD(T)": 12.97}, {"member": "e⁻ + GeF3 → GeF2⁺ + F + 2 e⁻", "ωB97M-V": 14.31, "PBE0-D3(BJ)": 14.27, "r²SCAN-D4": 14.42, "B2GP-PLYP-D3(BJ)": 14.36, "CCSD(T)": 14.46}], "agreement": {"margin": 0.05, "all methods": {"on_each_member's_sign": {"agree": 3, "disagree": 0}, "on_each_pair's_order": {"agree": 3, "disagree": 0}}, "PBE0-D3(BJ) against ωB97M-V": {"on_each_member's_sign": {"agree": 3, "disagree": 0}, "on_each_pair's_order": {"agree": 3, "disagree": 0}, "mean_difference": -0.0467, "mean_absolute_difference_as_percent_of_the_mean_size": 0.4, "mean_absolute_difference_in_changes_between_members_as_percent_of_their_mean_size": 0.9}, "r²SCAN-D4 against ωB97M-V": {"on_each_member's_sign": {"agree": 3, "disagree": 0}, "on_each_pair's_order": {"agree": 3, "disagree": 0}, "mean_difference": 0.123, "mean_absolute_difference_as_percent_of_the_mean_size": 0.9, "mean_absolute_difference_in_changes_between_members_as_percent_of_their_mean_size": 1.4}, "B2GP-PLYP-D3(BJ) against ωB97M-V": {"on_each_member's_sign": {"agree": 3, "disagree": 0}, "on_each_pair's_order": {"agree": 3, "disagree": 0}, "mean_difference": 0.0433, "mean_absolute_difference_as_percent_of_the_mean_size": 0.3, "mean_absolute_difference_in_changes_between_members_as_percent_of_their_mean_size": 0.5}, "CCSD(T) against ωB97M-V": {"on_each_member's_sign": {"agree": 3, "disagree": 0}, "on_each_pair's_order": {"agree": 3, "disagree": 0}, "mean_difference": 0.157, "mean_absolute_difference_as_percent_of_the_mean_size": 1.2, "mean_absolute_difference_in_changes_between_members_as_percent_of_their_mean_size": 0.9}}}, {"quantity": "the threshold at 0 K of dissociative attachment, with the electron on what remains, in eV", "methods_and_checks": ["A threshold is the least energy that an electron has to bring for the parts at rest, with no barrier or resonance calculated, and a negative one means that the step gives out energy. Single points in PySCF, in a triple-zeta basis with diffuse functions (quadruple zeta for CCSD(T)), on ωB97X-D3(BJ) structures, with a shared spin–orbit shift and, unless the value is vertical, zero-point energy. A member may never have been made. Each ion has the lowest form that any start reached. Other isomers weren't searched for, and may lie lower. Thresholds of attachment aren't checked against measurements."], "members": [{"member": "e⁻ + GeMe2F → GeMe2⁻ + F", "ωB97M-V": 3.84, "PBE0-D3(BJ)": 3.77, "r²SCAN-D4": 3.86, "B2GP-PLYP-D3(BJ)": 3.88, "CCSD(T)": 3.81}, {"member": "e⁻ + GeMeF2 → GeMeF⁻ + F", "ωB97M-V": 3.21, "PBE0-D3(BJ)": 3.16, "r²SCAN-D4": 3.29, "B2GP-PLYP-D3(BJ)": 3.27, "CCSD(T)": 3.24}, {"member": "e⁻ + GeF3 → GeF2⁻ + F", "ωB97M-V": 2.06, "PBE0-D3(BJ)": 2.02, "r²SCAN-D4": 2.19, "B2GP-PLYP-D3(BJ)": 2.13, "CCSD(T)": 2.16}], "agreement": {"margin": 0.05, "all methods": {"on_each_member's_sign": {"agree": 3, "disagree": 0}, "on_each_pair's_order": {"agree": 3, "disagree": 0}}, "PBE0-D3(BJ) against ωB97M-V": {"on_each_member's_sign": {"agree": 3, "disagree": 0}, "on_each_pair's_order": {"agree": 3, "disagree": 0}, "mean_difference": -0.0533, "mean_absolute_difference_as_percent_of_the_mean_size": 1.8, "mean_absolute_difference_in_changes_between_members_as_percent_of_their_mean_size": 1.7}, "r²SCAN-D4 against ωB97M-V": {"on_each_member's_sign": {"agree": 3, "disagree": 0}, "on_each_pair's_order": {"agree": 3, "disagree": 0}, "mean_difference": 0.0767, "mean_absolute_difference_as_percent_of_the_mean_size": 2.5, "mean_absolute_difference_in_changes_between_members_as_percent_of_their_mean_size": 6.2}, "B2GP-PLYP-D3(BJ) against ωB97M-V": {"on_each_member's_sign": {"agree": 3, "disagree": 0}, "on_each_pair's_order": {"agree": 3, "disagree": 0}, "mean_difference": 0.0567, "mean_absolute_difference_as_percent_of_the_mean_size": 1.9, "mean_absolute_difference_in_changes_between_members_as_percent_of_their_mean_size": 1.7}, "CCSD(T) against ωB97M-V": {"on_each_member's_sign": {"agree": 3, "disagree": 0}, "on_each_pair's_order": {"agree": 3, "disagree": 0}, "mean_difference": 0.0333, "mean_absolute_difference_as_percent_of_the_mean_size": 1.8, "mean_absolute_difference_in_changes_between_members_as_percent_of_their_mean_size": 7.3}}}]}